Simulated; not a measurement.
{"formula": "Ca4Ru6O19", "space_group": "I23", "property": "dielectric response", "method": {"name": "r²SCAN finite displacements for the vibrations and the Born charges, by forces and Berry phases, and HSE06 perturbation theory for the electronic permittivity, at 0 K, in its magnetic order and averaged over that order's domains", "program": "dft", "known_error": "In our tests of this method on magnetic insulators in which HSE06 gave a value, most of them with a U, the electronic permittivity was typically 5% from the measured one (12 crystals, whose mean errors reached 10%), and the static one typically 7% (15, many measured at room temperature, whose mean errors reached 21%), but no tested crystal had a moment on a 4d or 5d metal."}, "notes": ["Perturbation theory here doesn't take r²SCAN with spin, so the electronic permittivity is HSE06's, on the same structure.", "The indices and the reflectance, at normal incidence, hold well below the gap and above the vibrations, and the polarisability is by Clausius and Mossotti's relation.", "Tensors have x along a and y in the plane of a and b, and a Born tensor is that of the atom at its site's listed position, with a row for each direction of the field. An element's sites are numbered in the structure's order.", "The listed frequencies are harmonic, at Γ and transverse, with each degenerate set given once. Stability away from Γ wasn't calculated.", "The static permittivity is for a cell that keeps its shape, so it leaves out any part from a piezoelectric strain.", "The remaining notes are on the crystal's structure and ground state.", "r²SCAN can choose the wrong magnetic order, or give one to a crystal that really has none."], "caution": "Some of these results are doubtful; see the notes after them.", "structure": {"cell": {"a": 9.072}, "sites": [["Ca", "8c", 0.1437, 0.1437, 0.1437], ["Ru", "12e", 0.165, 0.5, 0], ["O", "2a", 0, 0, 0], ["O", "12d", 0.3622, 0, 0], ["O", "24f", 0.0095, 0.2846, 0.3288]], "relaxed_in": "r²SCAN", "starting_structure": "a calculated one from the Alexandria database"}, "values": {"static_permittivity": 24.5, "electronic_permittivity": 7.46, "ionic_permittivity": 17.0, "refractive_index": 2.73, "principal_refractive_indices": [2.732, 2.732, 2.732], "birefringence": 0.0, "reflectance_below_the_gap": 0.215, "electronic_polarisability_Å3_per_formula_unit": 60.9, "static_permittivity_tensor": [[24.5, 0, 0], [0, 24.5, 0], [0, 0, 24.5]], "electronic_permittivity_tensor": [[7.46, 0, 0], [0, 7.46, 0], [0, 0, 7.46]], "born_charges_e": [{"site": "Ca", "mean": 2.65, "tensor": [[2.65, -0.36, 0.07], [0.07, 2.65, -0.36], [-0.36, 0.07, 2.65]]}, {"site": "Ru", "mean": 6.35, "tensor": [[7.96, 0, 0], [0, 3.77, 0.19], [0, 0.32, 7.32]]}, {"site": "O1", "mean": -2.46}, {"site": "O2", "mean": -2.5, "tensor": [[-1.93, 0, 0], [0, -1.17, 0.06], [0, -0.22, -4.42]]}, {"site": "O3", "mean": -2.6, "tensor": [[-1.1, 0.25, 0.04], [0.14, -4.56, 2.17], [0.17, 0.79, -2.15]]}], "infrared_active_frequencies_cm-1": [90, 114, 123, 153, 161, 200, 205, 214, 291, 307, 338, 367, 374, 420, 453, 479, 498, 545, 565, 598, 631, 708], "permittivity_that_each_adds": [0.2, 0.74, 1.0, 1.08, 3.36, 0.68, 0.06, 0.03, 0.83, 0.01, 1.76, 1.67, 0.88, 0.38, 1.27, 0.02, 2.55, 0.19, 0.01, 0.01, 0.33, 0.0], "other_optical_frequencies_cm-1": [127, 159, 239, 271, 309, 329, 452, 462, 539, 577, 601, 720], "highest_polar_longitudinal_frequency_cm-1": 708}, "ground_state": {"method": "r²SCAN", "program": "dft", "energy_above_hull_meV_per_atom": 60, "magnetic_order": "antiferromagnetic"}, "notes_on_the_results": {"notes": ["Of the 17.0 that the ions add to the mean permittivity, 3.36 comes from the vibration at 161 cm⁻¹ (kinetic energy 43% Ca, 40% Ru and 18% O), 2.55 from that at 498 cm⁻¹ (80% O and 20% Ru) and 1.76 from that at 338 cm⁻¹ (81% O and 18% Ru). The lowest vibration that adds 0.1 or more is at 90 cm⁻¹ (36% Ca, 33% Ru and 31% O), and adds 0.20. The polar vibrations' mean frequency, weighted by what each adds and taken over inverse squares, is 205 cm⁻¹.", "The lowest optical vibration's kinetic energy is 36% Ca, 33% Ru and 31% O, and the highest one's 96% O.", "Where the gap without exact exchange is narrow or closed, as it is here, HSE06's electronic permittivity can be far off.", "Whether it has a gap depends on its magnetic state, since it is a metal in at least one other that was tried.", "For comparison, the crystal was relaxed again and calculated wholly in PBEsol, with a U of 3.5 eV on Ru. Its volume there is 0.9% smaller. Its gap on the k-mesh is then 0.66 eV. That gives a mean electronic permittivity of 10.62 and a static one of 27.1, with the lowest vibration at 91 cm⁻¹. That relaxation, and any run in PBEsol with phonons or Berry phases, count in this record's times, but not in its values.", "The remaining notes are on the crystal's structure and ground state.", "In its magnetic order, a distortion shifts atoms by up to 0.02 Å, which is averaged out in the structure that is given.", "Without a U, the gap in r²SCAN of a compound with moments on an open d shell can be several times too narrow.", "The ground state leaves out spin–orbit coupling, which is strong on Ru, and can change or remove the moments, and with them the order and any gap."]}, "run_times": {"this_property": ["r²SCAN finite-difference Γ-point phonons with their ground state (58 atoms, 54 k-points, spin-polarised): 2.1 h on 16 vCPUs (Intel Xeon).", "r²SCAN single point with Berry-phase polarisation, 59 runs (58 atoms, 4×4×4 k-mesh, spin-polarised): 64 s to 6.2 min each on 16 vCPUs, summing to 3.8 h.", "HSE06 single point (58 atoms, 3×3×3 k-mesh, spin-polarised): 5.2 min on 16 vCPUs (Intel Xeon).", "HSE06 DFPT permittivity and Born charges with their ground state (58 atoms, 3×3×3 k-mesh, further k-points of its own for the field's response, spin-polarised): 46 min on 32 vCPUs (Intel Xeon).", "PBEsol+U single point, 3 runs (58 atoms, spin-polarised): from 25 s (3×3×3 k-mesh) to 55 s (4×4×4 k-mesh) on 16 vCPUs (AMD EPYC), summing to 2.0 min.", "PBEsol+U relaxation (58 atoms, 32 k-points, spin-polarised, 6 steps): 60 s on 16 vCPUs (AMD EPYC).", "PBEsol+U single point with band energies, 2 runs (58 atoms, 54 k-points, spin-polarised): 2.1 min (bands at 22 k-points) and 3.1 min (bands at 56 k-points) on 16 vCPUs (AMD EPYC).", "PBEsol+U DFPT Γ-point phonons, permittivity and Born charges with their ground state (58 atoms, 54 k-points, further k-points of its own for the field's response, spin-polarised): 46 min on 16 vCPUs (AMD EPYC).", "Together these used 135 vCPU-hours."]}}